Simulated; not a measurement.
{"series": "Loss of NH2 from Sn(NH2)Z3 as a radical, in the gas", "what_changes": "the ligand Z, which stays", "about": "These values are gathered from the members' own records, and the series may have further members that aren't given here. A pair of members is compared in the methods that have both. The methods disagree on it if two put it in opposite orders, each by more than any stated margin, and it's otherwise too close to tell if one is within that margin. Signs are counted likewise. A percentage is null where the mean size is within the margin. Agreement between methods doesn't show that they're right.", "quantities": [{"quantity": "the reaction's enthalpy at 298 K, in kJ/mol", "methods_and_checks": ["Single points, in Gaussian bases, on PBE0-D3(BJ) structures, with shared vibrational and spin–orbit terms. CCSD(T) is in a triple-zeta basis, with MP2's correction to quadruple zeta. A member may never have been made. The check that follows covers only the members that are marked as within it. On 36 measured main-group bond enthalpies (nearly all to H, halogens or alkyls, and none of them to Ga or In), ωB97M-V is off by a mean of 10 kJ/mol (3.1%), and passes the marks that were set beforehand."], "members": [{"member": "SnH3(NH2) (Z = H)", "ωB97M-V": 308.7, "PBE0-D3(BJ)": 299.0, "r²SCAN-D4": 288.1, "ωB97M(2)": 315.1, "CCSD(T)": 309.2}, {"member": "SnMe3(NH2) (Z = Me)", "ωB97M-V": 324.4, "PBE0-D3(BJ)": 312.5, "r²SCAN-D4": 301.5, "ωB97M(2)": 330.4, "CCSD(T)": 325.5}, {"member": "SnCl3(NH2) (Z = Cl)", "ωB97M-V": 298.6, "PBE0-D3(BJ)": 285.2, "r²SCAN-D4": 274.1, "ωB97M(2)": 307.9, "CCSD(T)": 302.2}, {"member": "Sn(NH2)4 (Z = NH2, amido)", "ωB97M-V": 307.3, "PBE0-D3(BJ)": 290.6, "r²SCAN-D4": 273.3, "ωB97M(2)": 314.6, "CCSD(T)": 310.2}, {"member": "Sn(NH2)(NMe2)3 (Z = NMe2, dimethylamido)", "ωB97M-V": 297.1, "PBE0-D3(BJ)": 272.4, "r²SCAN-D4": 245.0, "ωB97M(2)": 299.8, "CCSD(T)": 294.4}], "agreement": {"margin": 4.0, "all methods": {"on_each_member's_sign": {"agree": 5, "disagree": 0}, "on_each_pair's_order": {"agree": 7, "disagree": 0, "too_close_to_tell": 3}}, "PBE0-D3(BJ) against ωB97M-V": {"on_each_member's_sign": {"agree": 5, "disagree": 0}, "on_each_pair's_order": {"agree": 8, "disagree": 0, "too_close_to_tell": 2}, "mean_difference": -15.3, "mean_absolute_difference_as_percent_of_the_mean_size": 5.0, "mean_absolute_difference_in_changes_between_members_as_percent_of_their_mean_size": 53.8}, "r²SCAN-D4 against ωB97M-V": {"on_each_member's_sign": {"agree": 5, "disagree": 0}, "on_each_pair's_order": {"agree": 7, "disagree": 0, "too_close_to_tell": 3}, "mean_difference": -30.8, "mean_absolute_difference_as_percent_of_the_mean_size": 10.0, "mean_absolute_difference_in_changes_between_members_as_percent_of_their_mean_size": 114.5}, "ωB97M(2) against ωB97M-V": {"on_each_member's_sign": {"agree": 5, "disagree": 0}, "on_each_pair's_order": {"agree": 8, "disagree": 0, "too_close_to_tell": 2}, "mean_difference": 6.34, "mean_absolute_difference_as_percent_of_the_mean_size": 2.1, "mean_absolute_difference_in_changes_between_members_as_percent_of_their_mean_size": 22.4}, "CCSD(T) against ωB97M-V": {"on_each_member's_sign": {"agree": 5, "disagree": 0}, "on_each_pair's_order": {"agree": 8, "disagree": 0, "too_close_to_tell": 2}, "mean_difference": 1.08, "mean_absolute_difference_as_percent_of_the_mean_size": 0.7, "mean_absolute_difference_in_changes_between_members_as_percent_of_their_mean_size": 23.2}}}, {"quantity": "the length of the bond that breaks, in Å", "methods_and_checks": ["Relaxed in PBE0-D3(BJ), in the DFT code. On 33 measured gas-phase bond lengths, PBE0-D3(BJ) is off by a mean of 0.009 Å (0.5%), and passes the marks that were set beforehand."], "members": [{"member": "SnH3(NH2) (Z = H)", "PBE0-D3(BJ)": 2.036}, {"member": "SnMe3(NH2) (Z = Me)", "PBE0-D3(BJ)": 2.046}, {"member": "SnCl3(NH2) (Z = Cl)", "PBE0-D3(BJ)": 1.997}, {"member": "Sn(NH2)4 (Z = NH2, amido)", "PBE0-D3(BJ)": 2.022}, {"member": "Sn(NH2)(NMe2)3 (Z = NMe2, dimethylamido)", "PBE0-D3(BJ)": 2.03}]}]}